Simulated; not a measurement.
{"formula": "Li3N", "space_group": "P6/mmm", "property": "relaxed structure and ground state", "method": {"name": "revPBE", "program": "dft", "in_general": "The crystal is relaxed with density functional theory in a plane-wave PAW code, using revPBE, a GGA functional, with spin. DFT starts from a learned potential's guess (PET-MAD or PET-OMat) where that lies near the starting structure, and from the starting structure too where the guess goes far. A few collinear magnetic orders are tried wherever a moment survives, and the relaxation keeps the starting symmetry unless such an order lowers it. All this is at 0 K, for perfectly ordered crystals, without zero-point energy, spin–orbit coupling, a Hubbard U or long-range dispersion forces."}, "values": {"volume_Å3_per_atom": 11.43, "density_g_per_cm3": 1.26, "formation_energy_eV_per_atom": -0.29, "band_gap_eV": 0.97, "least_direct_gap_eV": 1.17, "magnetic_order": "none"}, "structure": {"cell": {"a": 3.678, "c": 3.904}, "sites": [["Li", "1a", 0, 0, 0], ["Li", "2d", "1/3", "2/3", 0.5], ["N", "1b", 0, 0, 0.5]], "relaxed_in": "revPBE", "starting_structure": "a measured one from the Crystallography Open Database", "before_relaxation": {"space_group": "P6/mmm", "cell": {"a": 3.677, "c": 3.88}, "sites": [["Li", "1a", 0, 0, 0], ["Li", "2d", "1/3", "2/3", 0.5], ["N", "1b", 0, 0, 0.5]]}}, "measured": ["Measured at an unlisted temperature: a = 3.677 Å and c = 3.880 Å (Cabana et al., Inorganic Chemistry, 2004; COD 4311893). The relaxed volume is 0.7% larger."], "notes_on_the_results": {"notes": ["Relaxed Li₃N: space group P6/mmm, 4 atoms in the primitive cell, 11.43 Å³ per atom, 1.26 g/cm³", "Neighbours: Li1 has 2 N at 1.95 Å (180° apart). Li2 has 3 Li at 2.12 Å and 3 N at 2.12 Å. N has 8 Li (2 at 1.95 and 6 at 2.12 Å) [NLi₈ hexagonal bipyramid].", "Formation energy: −0.290 eV per atom, from bcc Li (space group Im-3m) and N₂ molecules.", "Magnetism: no moments survive from a start with parallel spins.", "Band gap (revPBE): 0.97 eV, indirect, from A to Γ. The least direct gap is 1.17 eV, at Γ."]}, "run_times": {"this_calculation": ["revPBE single point, 2 runs (4 atoms): 1 s (10×10×10 k-mesh) and 2 s (294 k-points, spin-polarised) on 4 vCPUs (AMD EPYC).", "revPBE relaxation, 2 runs (4 atoms): 2 s (294 k-points, 5 steps) and 2 s (8×8×8 k-mesh, 2 steps) on 4 vCPUs (AMD EPYC).", "revPBE single point with band energies, 2 runs (4 atoms, 648 k-points): 1 s (bands at 228 k-points) and 1 s (bands at 6 k-points) on 4 vCPUs (AMD EPYC).", "Together these used 36 vCPU-seconds."]}}